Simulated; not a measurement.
{"material": "amorphous Si₃₆La₁₄Te₅₀ oxide", "nominal_atomic_percent": {"La": 4.78, "O": 65.87, "Si": 12.29, "Te": 17.06}, "how_its_cells_were_made": "The learned potential PET-MAD-S 1.6 cooled 6 melts of about 99 atoms (starting temperature 3400 to 4100 K) at 74 to 89 K/ps, with its pressure corrected to DFT's, to 45% of their starting temperature, and then to 300 K in a few ps. VASP, in r²SCAN+rVV10 without spin, then relaxed each glass's atoms and volume at 0 K. Springs kept the hot anions from pairing. So fast a quench leaves more disorder than a real glass has, and the composition may really crystallise or unmix.", "cell": "Number 4 of 6. One cell's values scatter about the glass's.", "atoms_in_the_cell": {"La": 4, "O": 64, "Si": 12, "Te": 17}, "structure": {"method": "A learned potential's quench, last relaxed in r²SCAN+rVV10 by our DFT code.", "cubic_cell_side_angstrom": 11.397, "positions_angstrom": {"La": [[1.55, 6.03, 9.63], [8.67, 11.09, 2.35], [8.03, 1.46, 6.02], [3.96, 0.22, 6.02]], "O": [[7.73, 8.62, 6.34], [6.24, 9.59, 4.41], [6.26, 5.51, 8.93], [5.6, 2.16, 5.58], [8.44, 5.97, 4.8], [1.66, 1.38, 9.41], [10.93, 3.6, 3.28], [2.92, 7.4, 2.84], [3.53, 2.18, 1.21], [2.0, 2.75, 3.11], [3.37, 9.49, 5.26], [3.79, 2.1, 7.98], [3.54, 3.3, 10.22], [3.93, 0.67, 10.37], [6.98, 1.03, 3.52], [11.14, 6.06, 6.4], [7.92, 5.85, 10.94], [3.85, 9.42, 9.7], [2.08, 0.21, 2.05], [8.54, 0.52, 8.27], [9.52, 3.32, 7.26], [3.84, 6.83, 5.37], [6.79, 9.09, 10.32], [8.43, 10.92, 11.4], [0.12, 0.64, 7.42], [4.17, 6.85, 9.32], [2.86, 8.02, 7.49], [1.4, 5.15, 4.47], [2.49, 10.95, 7.67], [7.2, 2.86, 8.75], [7.59, 3.45, 4.42], [2.97, 3.09, 5.54], [9.72, 4.34, 0.8], [4.14, 1.08, 3.57], [6.61, 9.84, 1.76], [8.88, 6.73, 8.08], [5.38, 8.76, 7.7], [1.41, 4.16, 11.37], [2.26, 4.55, 7.8], [6.36, 11.12, 6.62], [10.75, 6.83, 3.86], [9.38, 9.25, 9.66], [9.31, 1.81, 1.73], [10.85, 8.79, 7.62], [0.19, 7.79, 9.97], [2.54, 6.65, 0.26], [1.38, 7.73, 5.26], [7.25, 4.65, 6.74], [5.8, 5.28, 4.67], [5.11, 5.01, 0.08], [1.52, 0.62, 4.92], [5.62, 7.41, 3.09], [4.3, 8.57, 0.96], [10.3, 1.36, 5.11], [5.94, 11.23, 9.13], [1.64, 9.01, 1.26], [10.91, 4.83, 9.21], [8.58, 8.4, 3.81], [8.7, 6.26, 2.23], [8.78, 8.32, 0.63], [9.9, 2.32, 9.88], [11.02, 10.47, 2.7], [0.44, 10.4, 9.44], [8.63, 10.71, 4.92]], "Si": [[1.25, 0.05, 8.51], [7.28, 4.88, 5.14], [10.94, 9.05, 9.27], [2.94, 1.5, 2.56], [8.31, 9.39, 10.89], [2.85, 7.85, 1.24], [4.09, 8.28, 8.54], [9.12, 6.88, 3.64], [2.87, 8.11, 5.83], [7.76, 9.36, 4.89], [0.48, 6.41, 4.98], [3.24, 1.84, 9.54]], "Te": [[11.33, 11.32, 5.63], [9.44, 6.4, 0.47], [8.14, 1.49, 9.79], [8.0, 4.71, 8.49], [4.29, 6.16, 3.65], [5.82, 6.44, 10.55], [1.39, 10.02, 2.87], [10.98, 3.16, 8.43], [5.86, 2.46, 3.74], [5.19, 9.33, 2.78], [5.09, 10.52, 10.67], [6.95, 9.91, 7.92], [10.74, 2.94, 1.44], [9.75, 7.52, 6.69], [3.79, 3.85, 7.05], [3.17, 4.04, 0.59], [0.94, 3.24, 4.62]]}}, "density": {"method": "The volume that VASP's r²SCAN+rVV10 gave after the learned potential's quench.", "known_error": "It was 4% from the measured density (root mean square) in 45 oxide glasses and dense films.", "g_per_cm3": 4.58}, "thermal_conductivity": {"method": "Calculated by the harmonic theory of Allen and Feldman, in r²SCAN+rVV10 without spin, by our plane-wave PAW DFT code. That relaxed the cell's atoms again at its volume, to 0.003 eV/Å, and found its force constants by perturbation theory, at 500 eV and Γ. They were interpolated to 4×4×4 wavevectors, with the long-ranged forces of the Born charges. A mode's diffusivity sums its couplings to the others by the heat flux, and we gave that sum's delta function a Gaussian's standard deviation of 1.1 meV, which is four spacings of the lower half of the modes. The modes have Bose–Einstein statistics, and the structure is frozen at every temperature. Anharmonicity, the long free paths of sound waves, any electrons' heat and a film's interfaces are left out.", "known_error": "It usually reads low, and it failed its check on films. For about 55 bulk oxide glasses at room temperature, it gave a median 0.8 of the measured value, and 0.65 to 1.1 for eight in ten. About a quarter of those were measured as diffusivities, which we multiplied by our own heat capacities. For 19 oxide and nitride films the median was 0.8 too, but that range was 0.5 to 1.6, and it predicted the changes between one laboratory's films no better than assuming none. In–Zn and In–Ga–Zn oxides read 0.45 to 0.75, and no oxide of Hf or Zr could be checked. Other temperatures are nearly unchecked, and the cold values can be much lower still, as Si₃N₄'s was at 100 K.", "at_300_k_w_per_m_k": 0.526, "along_x_y_and_z_at_300_k_w_per_m_k": [0.542, 0.557, 0.48], "by_temperature_w_per_m_k": {"100 K": 0.321, "150 K": 0.406, "200 K": 0.461, "250 K": 0.498, "300 K": 0.526, "400 K": 0.563, "500 K": 0.585, "600 K": 0.6}}, "dielectric_response": {"method": "Perturbation theory in r²SCAN+rVV10 by our DFT code, on a shifted 2×2×2 mesh, with the ions' part from the harmonic modes at Γ. One soft mode can dominate that part in a cell.", "known_error": "These weren't themselves checked against measurements. In 356 oxide cells both constants were a median 2% above those of a method in VASP, whose static constant erred by about 25% against measured oxides. That one was 1.6 to 1.8 times too high for five of nine films with much La or Zr, and only 0.4 to 0.6 of the four highest measured constants, those of Nb₂O₅, SrTa₂O₆, LaLuO₃ and a bismuth borate.", "electronic_dielectric_constant": 3.56, "static_dielectric_constant": 13.1, "mean_born_charges_e": {"La": 4.32, "O": -2.0, "Si": 3.59, "Te": 3.98}}, "run_times": ["r²SCAN+rVV10 relaxation, perturbation theory with a field and Allen–Feldman sums in our DFT code (97 atoms): 449 s on 16 vCPUs (AMD EPYC)."]}